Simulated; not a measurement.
{"subject": "Diffusion of one Ru adatom on Cu(110) under 1.5% of biaxial tension", "series": ["Adatoms on Cu(110) under 1.5% of biaxial tension, in which the adatom changes", "Ru adatoms on Cu(110), under strain, in which the biaxial strain changes"], "substrate": "The cell has Cu₈₄ and one adatom, in 10.22 × 10.84 Å at 90°, and is 23.1 Å high. It was cut from the fcc crystal (a = 3.561 Å in r²SCAN+rVV10), with close-packed rows along x, and its lowest 36 atoms are held. The clean slab was relaxed in each semilocal method, also from one random shake, which found nothing lower by over 0.02 eV. No other reconstruction was tried, whatever the real face does.", "method": {"r²SCAN+rVV10": "Plane-wave PAW in the DFT code, with a cutoff of 450 eV (the middle of a smooth one), 3 × 3 k-points centred on Γ, Gaussian smearing of 0.15 eV extrapolated to zero, and a dipole correction. Spin is collinear, with a free moment. Each site and saddle is converged to 0.03 eV/Å on DFT's own forces, and each saddle's DFT curvature along its path is negative or nearly zero, unless a doubt says otherwise. Forces had an SCF tolerance of 1e-6 eV an atom, which is looser than the default. Each energy had the default, and the program's search for lower electronic states.", "PBEsol": "Converged in the same way at its own lattice constant (+0.1%), with a cutoff of 420 eV. Its points began at r²SCAN+rVV10's, and it had no search of its own for other sites or paths.", "RPBE": "Converged in the same way at its own lattice constant (+3.2%), with a cutoff of 420 eV. Its points began at r²SCAN+rVV10's, and it had no search of its own for other sites or paths.", "search": "The learned potential PET-MAD-S v1.6.0 and then PET-OMat-S v1.0.0, corrected to this case's 21 r²SCAN+rVV10 points, proposed the structures. From 7 unlike places it found 1 site and traced 2 paths between sites, and 2 exchanges with one surface atom, of which DFT followed the lowest if it came within about 0.6 eV of the hops. Every energy here is DFT's, but which sites a saddle joins, and the stability of each point in other directions, rest on that corrected potential.", "left_out": "The energies have no zero-point or thermal part, and no spin–orbit coupling. The cell is neutral, and the surface has no defects but those named."}, "known_errors": ["No measurement on a strained, capped, alloyed or partly covered metal was compared. Against 87 measured barriers on flat faces, mostly of metals, r²SCAN+rVV10's median error is 26% (0.08 eV), more often too high than too low, which misses our mark of 20%. Between cases that share an adatom or a substrate and differ by over 0.1 eV, it has the right order in 169 of 186 pairs, with a mean error of 47% of the mean difference. The measurements have errors too, and those of different laboratories sometimes differ severalfold. On the 67 that all three have, the median errors are 25% in r²SCAN+rVV10, 26% in PBEsol and 19% in RPBE.", "Against 26 measured adsorption energies of metal atoms, nearly all on metals, r²SCAN+rVV10's median error is 26% (0.53 eV; always guessing the measured median gives 15%), and it binds too strongly in 21. That misses our mark of 10%.", "A harder search from other starts, begun on another potential, was made for 24 random cases of this sort. It changed none of 31 barriers by over 0.03 eV, and 2 more had a value in only one of the searches. Rearranged structures are only met by chance, and it met one over 0.1 eV below the usual search's lowest in 1 of those cases. In one its lowest site was 1.6 eV (20%) higher.", "In 15 random cases on flat metals, two more layers with a finer k-mesh and more vacuum changed barriers by a mean of 0.01 eV (2% of their mean size) and at most 0.03 eV, and adsorption energies by a mean of 0.04 eV (1% or less of their mean size) and at most 0.14 eV. In 1 case the larger cell gave no barrier. In one more the two cells' lowest sites were unlike structures, 2.8 eV apart.", "In 11 random cases on flat metals, a wider cell changed barriers by a mean of 0.01 eV (3% of their mean size) and at most 0.07 eV, and adsorption energies by a mean of 0.04 eV (1% of their mean size) and at most 0.11 eV. In one more the two cells' lowest sites were unlike structures, 1.1 eV apart."], "meanings": "An adsorption energy is from the clean slab and the free atom, and is negative where the atom binds. A barrier for hopping is the highest saddle on the lowest route that was found from the adatom's lowest site to a copy of it, less that site's energy. A structure counts as rearranged, and not as a site, if an atom of the slab has left its place, or if the adatom lies over 2 Å below where it would touch the slab from above (by covalent radii). In an exchange the adatom takes a surface atom's place, and that atom becomes the adatom. Its barrier also counts from the lowest site.", "doubts": ["Some of these results are doubtful; see the notes after them."], "energies_eV": {"barrier for hopping, in the easiest direction": {"r²SCAN+rVV10": 0.473, "PBEsol": 0.43, "RPBE": 0.391}, "barrier for hopping, in any other direction": {"r²SCAN+rVV10": 1.854, "PBEsol": 2.065, "RPBE": 1.69}, "barrier for exchange with a surface atom": {"r²SCAN+rVV10": 0.439, "PBEsol": 0.361, "RPBE": 0.33}, "adsorption energy": {"r²SCAN+rVV10": -4.442, "PBEsol": -5.096, "RPBE": -3.688}, "adsorption energy in the rearranged structure": {"r²SCAN+rVV10": -4.676}}, "agreement_between_methods": ["The barrier for hopping spans 0.082 eV among these 3 methods, or 19% of their mean size.", "The adsorption energy spans 1.408 eV among these 3 methods, or 32% of their mean size.", "Of the easiest hop and exchange, exchange is lower in r²SCAN+rVV10, PBEsol and RPBE.", "They agree on the sign of each energy that more than one of them gives."], "rates_per_second": {"about": "At 25, 100, 250 and 400 °C, for crossing one copy of that saddle from the site that its barrier counts from, by transition-state theory with no tunnelling or recrossing. Every method takes r²SCAN+rVV10's prefactors, which treat the adatom alone, on a held slab, as a quantum harmonic oscillator. The prefactors haven't been checked against measurements, and an error of 0.1 eV in a barrier changes a rate 49-fold at 25 °C and 5.6-fold at 400 °C.", "hopping, in the easiest direction": {"prefactor": "2.5e12, 2.5e12, 2.5e12, 2.5e12 (from vibrations of 2.7, 4.2 and 5.0 THz at the site, and 4.7 and 4.8 THz across the saddle)", "r²SCAN+rVV10": "2.5e4, 1.0e6, 6.9e7, 7.2e8", "PBEsol": "1.3e5, 3.9e6, 1.8e8, 1.5e9", "RPBE": "6.2e5, 1.3e7, 4.3e8, 2.9e9", "fastest_over_slowest": "24, 13, 6.2, 4.1"}, "hopping, in any other direction": {"prefactor": "4.0e12, 3.9e12, 3.9e12, 3.9e12 (from vibrations of 2.7, 4.2 and 5.0 THz at the site, and 3.3 and 4.4 THz across the saddle)", "r²SCAN+rVV10": "1.8e-19, 3.6e-13, 5.4e-6, 5.1e-2", "PBEsol": "4.9e-23, 5.1e-16, 5.0e-8, 1.4e-3", "RPBE": "1.1e-16, 5.9e-11, 2.1e-4, 8.7e-1", "fastest_over_slowest": "2.2e6, 1.2e5, 4.1e3, 6.4e2"}, "exchange with a surface atom": {"prefactor": "2.5e12, 2.5e12, 2.5e12, 2.5e12 (assumed to be that for hopping in the easiest direction, so these rates may be tenfold off or more)", "r²SCAN+rVV10": "9.5e4, 2.9e6, 1.5e8, 1.3e9", "PBEsol": "2.0e6, 3.3e7, 8.3e8, 4.9e9", "RPBE": "6.6e6, 8.7e7, 1.7e9, 8.4e9", "fastest_over_slowest": "70, 30, 11, 6.5"}}, "routes_in_r²SCAN+rVV10": {"barrier for hopping, in the easiest direction": "The route runs along the close-packed rows. On the corrected potential the route has 1 move, of 2.6 Å, and advances by (2.6, 0.0) Å.", "barrier for hopping, in any other direction": "The route runs across the close-packed rows. On the corrected potential the route has 1 move, of 3.6 Å, and advances by (0.0, -3.6) Å.", "barrier for exchange with a surface atom": "On the corrected potential the Cu atom that is pushed out ends 4.5 Å from where the adatom was, across the close-packed rows."}, "sites_and_saddles_in_r²SCAN+rVV10": {"lowest site": {"place": "a hollow of the trough", "nearest_neighbours_A": "1 Cu at 2.42, 4 Cu at 2.52", "height_over_the_clean_slab's_outermost_atom_A": 1.18, "most_displaced_atom_of_the_slab": "Cu, by 0.13 Å", "adatom's_Bader_charge_e": -0.03, "adatom's_Hirshfeld_moment_muB": 2.25, "cell's_moment_muB": 2.31, "change_in_the_work_function_eV": -0.15, "atoms_around_the_adatom_A": "Ru 0.00 0.00 0.00; Cu 0.01 0.00 -2.42; Cu -1.28 -1.85 -1.14; Cu -1.28 1.85 -1.14; Cu 1.29 -1.84 -1.14; Cu 1.29 1.84 -1.14; Cu -2.54 0.00 -2.25; Cu 2.56 0.00 -2.25"}, "saddle of the hop in the easiest direction": {"energy_over_the_lowest_site_eV": 0.473, "place": "a long bridge, in the trough", "nearest_neighbours_A": "2 Cu at 2.38, 2 Cu at 2.53", "height_over_the_clean_slab's_outermost_atom_A": 1.12, "most_displaced_atom_of_the_slab": "Cu, by 0.30 Å", "adatom's_Bader_charge_e": -0.03, "adatom's_Hirshfeld_moment_muB": 2.24, "cell's_moment_muB": 2.39, "change_in_the_work_function_eV": -0.15, "adatom's_rough_share_of_the_motion_along_the_path": 0.82, "atoms_around_the_adatom_A": "Ru 0.00 0.00 0.00; Cu 0.00 -2.11 -1.11; Cu 0.00 2.11 -1.11; Cu -1.25 0.00 -2.20; Cu 1.25 0.00 -2.20; Cu -2.50 -1.80 -1.07; Cu -2.50 1.80 -1.07; Cu 2.50 -1.80 -1.07; Cu 2.50 1.80 -1.07; Cu 0.00 -1.83 -3.52; Cu 0.00 1.83 -3.52"}, "saddle of the hop in another direction": {"energy_over_the_lowest_site_eV": 1.854, "place": "a short bridge, on a row", "nearest_neighbours_A": "2 Cu at 2.37", "height_over_the_clean_slab's_outermost_atom_A": 1.84, "most_displaced_atom_of_the_slab": "Cu, by 0.16 Å", "adatom's_Bader_charge_e": 0.1, "adatom's_Hirshfeld_moment_muB": 2.77, "cell's_moment_muB": 2.89, "change_in_the_work_function_eV": -0.38, "adatom's_rough_share_of_the_motion_along_the_path": 0.96, "atoms_around_the_adatom_A": "Ru 0.00 0.00 0.00; Cu -1.42 0.00 -1.90; Cu 1.43 0.00 -1.90; Cu 0.01 1.78 -2.90; Cu 0.01 -1.78 -2.91; Cu -1.27 3.60 -1.82; Cu -1.27 -3.60 -1.83; Cu 1.28 3.60 -1.83; Cu 1.28 -3.60 -1.83"}, "saddle of the exchange": {"energy_over_the_lowest_site_eV": 0.439, "nearest_neighbours_A": "1 Cu at 2.41, 1 Cu at 2.42, 1 Cu at 2.48, 1 Cu at 2.58, 1 Cu at 2.63", "height_over_the_clean_slab's_outermost_atom_A": 0.94, "most_displaced_atom_of_the_slab": "Cu, by 0.90 Å, with its neighbours 1 Cu at 2.33, 1 Cu at 2.35, 1 Ru at 2.42, 1 Cu at 2.54, 1 Cu at 2.62, 1 Cu at 2.74 Å", "adatom's_Bader_charge_e": -0.07, "adatom's_Hirshfeld_moment_muB": 2.1, "cell's_moment_muB": 2.25, "change_in_the_work_function_eV": -0.07, "adatom's_rough_share_of_the_motion_along_the_path": 0.45, "atoms_around_the_adatom_A": "Ru 0.00 0.00 0.00; Cu 0.91 0.35 -2.20; Cu -0.45 -2.31 -0.55; Cu -0.43 2.26 -0.92; Cu -1.63 0.31 -1.97; Cu 2.00 -1.45 -0.89; Cu 2.09 2.05 -0.89; Cu -2.85 -1.53 -0.89; Cu -0.40 -1.53 -3.25; Cu -2.95 2.13 -0.91; Cu -0.40 2.15 -3.35; Cu 3.44 0.29 -2.03; Cu 0.94 -3.36 -2.13"}, "end of the exchange": {"nearest_neighbours_A": "2 Cu at 2.51, 1 Cu at 2.53, 1 Cu at 2.54, 2 Cu at 2.57, 1 Cu at 2.58, 1 Cu at 2.59", "height_over_the_clean_slab's_outermost_atom_A": 0.11, "most_displaced_atom_of_the_slab": "Cu, by 2.58 Å, with its neighbours 1 Cu at 2.36, 1 Cu at 2.43, 1 Cu at 2.46, 1 Cu at 2.50, 1 Ru at 2.51 Å", "place": "in the place of the atom that it pushed out", "adatom's_Bader_charge_e": -0.1, "adatom's_Hirshfeld_moment_muB": 1.67, "cell's_moment_muB": 1.98, "change_in_the_work_function_eV": -0.02, "atoms_around_the_adatom_A": "Ru 0.00 0.00 0.00; Cu -1.41 -1.80 1.04; Cu 0.03 0.04 -2.51; Cu 1.31 -1.80 -1.21; Cu -1.27 1.84 -1.21; Cu -1.28 -1.80 -1.32; Cu 1.30 1.85 -1.21; Cu 2.58 0.03 -0.10; Cu -2.59 0.05 -0.06; Cu -0.02 -3.57 -0.06; Cu -2.55 0.04 -2.51; Cu 2.57 0.03 -2.50; Cu 0.01 3.64 -0.10"}}, "clean_surface": {"work_function_eV": {"r²SCAN+rVV10": 4.48, "PBEsol": 4.52, "RPBE": 4.22}, "top_layer's_d_band_centre_from_the_Fermi_level_eV": {"r²SCAN+rVV10": {"Cu": -2.39}}}, "free_atom": {"moment_muB": {"r²SCAN+rVV10": 4.0, "PBEsol": 4.0, "RPBE": 4.0}}, "notes_on_the_results": {"doubts": ["The search met a structure in which the atom has gone beneath the surface, or displaced or reacted with its atoms, and which is 0.23 eV lower in r²SCAN+rVV10. So any barriers are those of a metastable adatom. In r²SCAN+rVV10 that structure is the exchange's end."]}, "run_times": ["r²SCAN+rVV10 relaxation of a bulk metal in the DFT code (1 atoms): 8 s on 8 vCPUs (AMD EPYC).", "r²SCAN+rVV10 relaxation of a clean slab (84 atoms): 419 s on 16 vCPUs (AMD EPYC).", "search for sites and paths on the learned potential PET-MAD-S v1.6.0 (85 atoms): 276 s on 8 vCPUs (AMD EPYC).", "r²SCAN+rVV10 single points that steer the search in the DFT code, 5 runs (85 atoms): 86 to 515 s each on 16 vCPUs (AMD EPYC 9R45, Intel Xeon, Intel Xeon 6975P-C).", "search for sites and paths on the learned potential PET-OMat-S v1.0.0, corrected to the DFT points so far, 3 runs (85 atoms): 165 to 220 s each on 8 vCPUs (AMD EPYC).", "r²SCAN+rVV10 points that settle a minimum, and its search for lower states, in the DFT code, 2 runs (85 atoms): 491 to 835 s each on 16 vCPUs (AMD EPYC, AMD EPYC 9755).", "r²SCAN+rVV10 points that settle a saddle, and its search for lower states, in the DFT code, 3 runs (85 atoms): 789 to 1,441 s each on 16 vCPUs (Intel Xeon, Intel Xeon 6975P-C).", "r²SCAN+rVV10 single point of a clean slab, with the search for lower states, in the DFT code (84 atoms): 804 s on 16 vCPUs (AMD EPYC).", "r²SCAN+rVV10 states of a free atom in the DFT code (1 atoms): 40 s on 8 vCPUs (AMD EPYC).", "r²SCAN+rVV10 single points for the adatom's vibrations in the DFT code, 3 runs (85 atoms): 1,099 to 1,386 s each on 16 vCPUs (AMD EPYC, AMD EPYC 9755, Intel Xeon 6975P-C).", "PBEsol relaxation of a bulk metal in the DFT code (1 atoms): 7 s on 8 vCPUs (AMD EPYC).", "PBEsol relaxation of a clean slab, 2 runs (84 atoms): 74 to 905 s each on 16 vCPUs (Intel Xeon).", "PBEsol single point of a clean slab, with the search for lower states, in the DFT code (84 atoms): 479 s on 16 vCPUs (AMD EPYC).", "PBEsol states of a free atom in the DFT code (1 atoms): 14 s on 8 vCPUs (AMD EPYC).", "PBEsol points that settle a minimum, and its search for lower states, in the DFT code (85 atoms): 257 s on 16 vCPUs (AMD EPYC).", "PBEsol points that settle a saddle, and its search for lower states, in the DFT code, 3 runs (85 atoms): 476 to 844 s each on 16 vCPUs (AMD EPYC, AMD EPYC 9755, Intel Xeon 6975P-C).", "RPBE relaxation of a bulk metal in the DFT code (1 atoms): 6 s on 8 vCPUs (AMD EPYC).", "RPBE relaxation of a clean slab, 2 runs (84 atoms): 24 to 613 s each on 16 vCPUs (Intel Xeon).", "RPBE single point of a clean slab, with the search for lower states, in the DFT code (84 atoms): 561 s on 16 vCPUs (Intel Xeon).", "RPBE states of a free atom in the DFT code (1 atoms): 16 s on 8 vCPUs (AMD EPYC).", "RPBE points that settle a minimum, and its search for lower states, in the DFT code (85 atoms): 664 s on 16 vCPUs (Intel Xeon).", "RPBE points that settle a saddle, and its search for lower states, in the DFT code, 3 runs (85 atoms): 442 to 1,393 s each on 16 vCPUs (AMD EPYC, Intel Xeon)."]}